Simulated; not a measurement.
{"formula": "C12H12Cl2N2O3", "space_group": "P-1", "property": "electric field gradients and quadrupole couplings", "method": {"name": "r²SCAN+rVV10", "program": "dft", "known_error": "In our tests on 74 crystals, 83 quadrupole couplings of various elements lay typically 10% from the measured ones, and within 25% four times in five, though small ones can be far off."}, "notes": ["The gradients are for atoms at rest. Vzz is the tensor's principal value of largest size. A coupling is the size of eQVzz/h, for the isotope's tabulated quadrupole moment Q (Stone, IAEA, INDC(NDS)-0833, 2021). A site's number counts its element's sites in the structure's order.", "Our tests had no ²H, and no ¹⁴N in a molecule. Where water or a CH₃, NH₃ or NH₄ group turns, a measured coupling is an average, and can be far smaller.", "The remaining notes are on the crystal's structure and ground state.", "In a crystal of molecules, the gap in r²SCAN+rVV10 was typically 35 to 45% narrower than by G₀W₀ in our tests."], "caution": "Some of these results are doubtful; see the notes after them.", "structure": {"cell": {"a": 8.481, "b": 9.352, "c": 9.811, "alpha": 118, "beta": 107.84, "gamma": 95.62}, "sites": [["C", "2i", 0.0179, 0.3535, 0.1673], ["C", "2i", 0.0369, 0.7157, 0.7517], ["C", "2i", 0.0527, 0.1854, 0.685], ["C", "2i", 0.0707, 0.3305, 0.4107], ["C", "2i", 0.1322, 0.8962, 0.3748], ["C", "2i", 0.18, 0.4703, 0.2514], ["C", "2i", 0.1919, 0.1829, 0.8175], ["C", "2i", 0.2339, 0.4471, 0.4942], ["C", "2i", 0.2882, 0.5176, 0.4137], ["C", "2i", 0.351, 0.0371, 0.3432], ["C", "2i", 0.3653, 0.0912, 0.2244], ["C", "2i", 0.3732, 0.2703, 0.8512], ["H", "2i", 0.0627, 0.6851, 0.9604], ["H", "2i", 0.1216, 0.8055, 0.5637], ["H", "2i", 0.1609, 0.8104, 0.8161], ["H", "2i", 0.3011, 0.1882, 0.2311], ["H", "2i", 0.316, 0.483, 0.6208], ["H", "2i", 0.308, 0.9848, 0.0948], ["H", "2i", 0.3849, 0.3978, 0.8759], ["H", "2i", 0.3975, 0.1434, 0.4735], ["H", "2i", 0.4138, 0.6091, 0.4765], ["H", "2i", 0.4018, 0.1974, 0.7415], ["H", "2i", 0.4214, 0.9456, 0.3432], ["H", "2i", 0.5016, 0.1402, 0.2549], ["O", "2i", 0.169, 0.9577, 0.2876], ["O", "2i", 0.1687, 0.1118, 0.8891], ["O", "2i", 0.2434, 0.9062, 0.497], ["N", "2i", 0.0075, 0.2564, 0.4854], ["N", "2i", 0.1099, 0.2573, 0.6142], ["Cl", "2i", 0.2501, 0.5587, 0.1516], ["Cl", "2i", 0.4666, 0.718, 0.9736]], "relaxed_in": "r²SCAN+rVV10", "starting_structure": "a measured one from the Crystallography Open Database"}, "values": {"sites": {"C1": {"Vzz_1e21_V_per_m2": 2.81, "asymmetry": 0.24}, "C2": {"Vzz_1e21_V_per_m2": 2.58, "asymmetry": 0.18}, "C3": {"Vzz_1e21_V_per_m2": 0.94, "asymmetry": 0.45}, "C4": {"Vzz_1e21_V_per_m2": -2.88, "asymmetry": 0.09}, "C5": {"Vzz_1e21_V_per_m2": 2.9, "asymmetry": 0.92}, "C6": {"Vzz_1e21_V_per_m2": -3.44, "asymmetry": 0.8}, "C7": {"Vzz_1e21_V_per_m2": 4.23, "asymmetry": 0.08}, "C8": {"Vzz_1e21_V_per_m2": 2.4, "asymmetry": 0.22}, "C9": {"Vzz_1e21_V_per_m2": 2.58, "asymmetry": 0.2}, "C10": {"Vzz_1e21_V_per_m2": 5.05, "asymmetry": 0.07}, "C11": {"Vzz_1e21_V_per_m2": 0.85, "asymmetry": 0.5}, "C12": {"Vzz_1e21_V_per_m2": 4.66, "asymmetry": 0.14}, "H1": {"Vzz_1e21_V_per_m2": 2.87, "asymmetry": 0.07, "isotope": "2H", "quadrupole_coupling_size_MHz": 0.198, "highest_NQR_line_MHz": 0.152}, "H2": {"Vzz_1e21_V_per_m2": 2.88, "asymmetry": 0.17, "isotope": "2H", "quadrupole_coupling_size_MHz": 0.199, "highest_NQR_line_MHz": 0.158}, "H3": {"Vzz_1e21_V_per_m2": 2.84, "asymmetry": 0.09, "isotope": "2H", "quadrupole_coupling_size_MHz": 0.196, "highest_NQR_line_MHz": 0.152}, "H4": {"Vzz_1e21_V_per_m2": 2.83, "asymmetry": 0.03, "isotope": "2H", "quadrupole_coupling_size_MHz": 0.196, "highest_NQR_line_MHz": 0.148}, "H5": {"Vzz_1e21_V_per_m2": 2.84, "asymmetry": 0.06, "isotope": "2H", "quadrupole_coupling_size_MHz": 0.196, "highest_NQR_line_MHz": 0.15}, "H6": {"Vzz_1e21_V_per_m2": 2.9, "asymmetry": 0.03, "isotope": "2H", "quadrupole_coupling_size_MHz": 0.2, "highest_NQR_line_MHz": 0.152}, "H7": {"Vzz_1e21_V_per_m2": 2.72, "asymmetry": 0.07, "isotope": "2H", "quadrupole_coupling_size_MHz": 0.188, "highest_NQR_line_MHz": 0.144}, "H8": {"Vzz_1e21_V_per_m2": 2.69, "asymmetry": 0.08, "isotope": "2H", "quadrupole_coupling_size_MHz": 0.186, "highest_NQR_line_MHz": 0.143}, "H9": {"Vzz_1e21_V_per_m2": 2.9, "asymmetry": 0.06, "isotope": "2H", "quadrupole_coupling_size_MHz": 0.2, "highest_NQR_line_MHz": 0.153}, "H10": {"Vzz_1e21_V_per_m2": 2.75, "asymmetry": 0.07, "isotope": "2H", "quadrupole_coupling_size_MHz": 0.19, "highest_NQR_line_MHz": 0.146}, "H11": {"Vzz_1e21_V_per_m2": 2.75, "asymmetry": 0.07, "isotope": "2H", "quadrupole_coupling_size_MHz": 0.19, "highest_NQR_line_MHz": 0.146}, "H12": {"Vzz_1e21_V_per_m2": 2.84, "asymmetry": 0.02, "isotope": "2H", "quadrupole_coupling_size_MHz": 0.197, "highest_NQR_line_MHz": 0.148}, "O1": {"Vzz_1e21_V_per_m2": 15.1, "asymmetry": 0.24, "isotope": "17O", "quadrupole_coupling_size_MHz": 9.37, "highest_NQR_line_MHz": 2.78}, "O2": {"Vzz_1e21_V_per_m2": -18.5, "asymmetry": 0.3, "isotope": "17O", "quadrupole_coupling_size_MHz": 11.5, "highest_NQR_line_MHz": 3.38}, "O3": {"Vzz_1e21_V_per_m2": -14.0, "asymmetry": 0.26, "isotope": "17O", "quadrupole_coupling_size_MHz": 8.64, "highest_NQR_line_MHz": 2.56}, "N1": {"Vzz_1e21_V_per_m2": -6.04, "asymmetry": 0.91, "isotope": "14N", "quadrupole_coupling_size_MHz": 2.99, "highest_NQR_line_MHz": 2.92}, "N2": {"Vzz_1e21_V_per_m2": -12.4, "asymmetry": 0.12, "isotope": "14N", "quadrupole_coupling_size_MHz": 6.14, "highest_NQR_line_MHz": 4.79}, "Cl1": {"Vzz_1e21_V_per_m2": 34.6, "asymmetry": 0.11, "Vzz_axis": "towards a neighbouring C", "isotope": "35Cl", "quadrupole_coupling_size_MHz": 68.4, "highest_NQR_line_MHz": 34.3}, "Cl2": {"Vzz_1e21_V_per_m2": 35.6, "asymmetry": 0.01, "Vzz_axis": "towards a neighbouring C", "isotope": "35Cl", "quadrupole_coupling_size_MHz": 70.3, "highest_NQR_line_MHz": 35.1}}}, "ground_state": {"method": "r²SCAN+rVV10", "program": "dft", "energy_above_hull_meV_per_atom": 325, "magnetic_order": "none"}, "notes_on_the_results": {"notes": ["By Löwdin's projections, Cl1's p orbital along the axis of Vzz holds 1.28 electrons, and the two across it 1.94 each on average; Cl2's p orbital along the axis of Vzz holds 1.29 electrons, and the two across it 1.96 each on average. These counts move charge from anions to cations, so they compare only between sites with like neighbours, and to about 0.03 electron. In our tests such counts followed large changes of a gradient, but not always those of about 10%.", "Where the asymmetry is near 1, Vzz's sign and axis say little.", "The remaining notes are on the crystal's structure and ground state.", "Its volume ends 8% smaller than in the measured structure from which it began. The calculation leaves out thermal and zero-point expansion."]}, "run_times": {"this_property": ["r²SCAN+rVV10 single point with electric field gradients (62 atoms, 64 k-points): 31 s on 16 vCPUs (AMD EPYC).", "r²SCAN+rVV10 single point (62 atoms, 64 k-points): 42 s on 16 vCPUs (AMD EPYC).", "Together these used 19 vCPU-minutes."]}}